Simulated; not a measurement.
{"film": "amorphous HfO₂", "guest": "Ir", "charge": "0", "method": "Plane-wave PAW DFT in our DFT code, at Γ, in fixed periodic cells with one added atom of the guest. Many starts were proposed by a learned potential, and r²SCAN found every structure here, with a cutoff of 330 eV, coarse grids and a held total spin. Energies are single points at those structures, with a free spin and the program's search for lower electronic states, in r²SCAN, r²SCAN+rVV10 and PBEsol at 570 eV, and in HSE06 and DD-PBE0 at 510 eV. (The cutoffs are smooth, and the program's warnings quote their upper ends, 10% higher.) Another method may prefer another site, spin or path than r²SCAN's. DD-PBE0 is PBE0 with 1/ε∞ of exact exchange, here 0.23. A full shell with a wide gap was tested for a magnetic state only in r²SCAN. There is no spin–orbit coupling, and no thermal or zero-point term. A cell's highest filled and lowest empty Kohn–Sham levels are given where they lie at the guest, shifted for its images, which can put them outside the gap.", "cells": "The film is modelled by 6 periodic cells, with no surface, which were chosen from 12 for a low energy and a wide gap. First the learned potential PET-MAD-S 1.6 quenched them from the melt at a median rate of about 70 K/ps, with springs to keep hot anions from pairing. r²SCAN, in an earlier build of our DFT code, then aged each by keeping whichever of over 100 local disturbances lowered it, and r²SCAN+rVV10 relaxed it to zero stress. This record uses 4 of them.", "check_against_measurements": "This film and charge haven't been checked. In the method's main check, which it missed, singly charged ions' barriers in SiO₂ and As₂Se₃ were about a quarter too low. Six looser comparisons were from 56% too low to 31% too high, and four disputed or doubtful measurements were missed by factors of 2 to 9.", "known_errors": "Cells' barriers scatter by a median 21% of their mean. A missed chain leaves a barrier too high, and a missed site too low. Searched twice as hard from another seed, 11 barriers under 2.8 eV moved by a mean of 7% (37% at worst). Higher ones are usually too high: 11 moved by a mean of 12% (39% at worst), mostly downwards. The RPA, at r²SCAN's structures, differed from 113 full shells' barriers by a mean of 4%, and VASP's r²SCAN from 14 barriers by 1%. In cells four times as large, 9 barriers at charge +1 moved by a mean of 1.4%, and 3 other saddles weren't found again. Real films have rarer and deeper traps, and other defects, than a few small cells do.", "film_alone": {"atoms_in_a_cell": {"Hf": 36, "O": 72}, "density_g_per_cm3": 9.71, "r²SCAN_permittivity_at_Γ_as_a_median_of_three_cells": {"static": 19.0, "optical": 4.43}, "gap_at_Γ_eV": {"r²SCAN": 4.46, "r²SCAN+rVV10": 4.43, "PBEsol": 3.91, "HSE06": 5.57, "DD-PBE0": 6.14}}, "definitions": "A cell's barrier is the highest top on the lowest chain of hops found that takes the guest from its lowest site to a site at least 10 Å away, and counts from the lowest site. The search, in r²SCAN, pulled the guest from the low sites in many directions, ran elastic bands between some of them, converged the saddles that mattered, and relaxed to both sides of each. The other methods were run only at the first site and r²SCAN's one or two highest tops, so they can miss their own highest. It's that atom's own barrier, with no field and no other defect. The charge is the whole cell's, and the barrier has no correction for its images. The film's strain energy is that of its atoms as they stand, with the guest taken away, over the untouched film. Its lasting change compares the last site with the first, each emptied and relaxed. Two of the film's atoms count as bonded up to 0.33 Å over their covalent radii's sum, unless both are Si, Ge, B or P and they share two or more N, O or C neighbours. A bond is listed as broken or made only if their distance also changes by over 0.5 Å, and a metal's contacts with metals, Si or Ge aren't listed.", "this_charge's_mean_energy_over_the_stablest_at_mid-gap_eV": {"r²SCAN": 0.8, "HSE06": 1.22}, "methods_spread_percent_of_r²SCAN's": 12, "methods_agree_on_the_cells'_order": false, "by_cell": {"cell 1": {"search": "4 paths that a learned potential proposed, 247 pulls and 17 bands met 90 sites and 22 converged saddles, in 7,891 force calls, of which the last 4,675 gained little or nothing.", "r²SCAN": {"lowest_site": {"film's_bonds_changed": {"broken": {"Hf–O": 1}}, "neighbours_Å": "O 2.00, O 2.12, O 2.27", "guest's_Bader_charge_e": 0.0, "cell's_moment_μB": 1.0, "guest's_Hirshfeld_moment_μB": 0.72, "highest_filled_level": {"over_the_film's_valence_edge_eV": 1.9, "share_on_the_guest": 0.56}, "lowest_empty_level": {"over_the_film's_valence_edge_eV": 3.53, "share_on_the_guest": 0.58}, "film's_strain_energy_eV": 1.28, "atoms_within_3.6_Å_of_the_guest_xyz": "O 0.34 -1.95 -0.29; O -0.81 1.96 0.15; O 1.20 1.36 1.36; Hf -1.81 1.38 -1.57; Hf 0.21 -2.12 1.88; O 2.15 -1.44 1.21; O 0.13 1.71 -2.30; Hf 1.04 2.63 -0.63; O -1.70 -2.36 0.74; Hf -0.49 1.91 2.37; O -3.04 0.29 -0.44; Hf 2.19 -1.95 -1.08; O 0.99 -1.41 -2.73; O -2.17 0.79 2.31; O 3.27 -0.33 -0.67; Hf 3.07 0.53 1.28; O -0.25 -0.61 3.38"}, "highest_top": {"distance_from_the_lowest_site_Å": 1.8, "film's_bonds_changed_since_then": {"broken": {"Hf–O": 1}, "made": {"Hf–O": 1}}, "neighbours_Å": "O 2.04, O 2.13, O 2.18, Hf 2.40, Hf 2.41", "guest's_Bader_charge_e": 0.11, "cell's_moment_μB": 1.0, "guest's_Hirshfeld_moment_μB": 0.74, "highest_filled_level": {"over_the_film's_valence_edge_eV": 2.06, "share_on_the_guest": 0.57}, "lowest_empty_level": {"over_the_film's_valence_edge_eV": 3.58, "share_on_the_guest": 0.6}, "film's_strain_energy_eV": 2.15, "atoms_within_3.6_Å_of_the_guest_xyz": "O 1.36 1.40 -0.61; O -0.26 -1.05 1.84; O -1.93 0.76 0.66; Hf 0.50 -2.35 0.14; Hf -0.30 2.27 0.75; O 0.55 -2.10 -1.99; O -0.87 2.39 -1.57; O 2.52 -1.50 -0.67; O -1.59 -2.41 -1.15; Hf -2.19 -0.53 2.30; O 2.86 0.15 1.61; Hf 3.24 0.51 -0.53; Hf 1.49 -0.68 2.94; O -2.65 0.19 -2.08; O 2.02 -2.50 1.56"}, "hops": [{"top_eV": 2.94, "neighbours_at_the_top_Å": "O 2.04, O 2.13, O 2.18, Hf 2.40, Hf 2.41", "next_site_eV": 2.07, "neighbours_there_Å": "O 1.98, O 2.01, O 2.21, Hf 2.46, Hf 2.55, Hf 2.59", "guest_moves_Å": 2.6, "film's_largest_move_Å": 0.6, "lesser_sites_passed": 1}, {"top_eV": 2.76, "neighbours_at_the_top_Å": "O 1.95, O 2.06, O 2.16, Hf 2.58, Hf 2.60, Hf 2.73", "next_site_eV": 0.83, "neighbours_there_Å": "O 1.98, O 2.03, O 2.47, O 2.61, Hf 2.62", "guest_moves_Å": 2.0, "film's_largest_move_Å": 0.8}, {"top_eV": 1.57, "neighbours_at_the_top_Å": "O 2.02, O 2.07, O 2.16, O 2.66, Hf 2.71", "next_site_eV": 0.96, "neighbours_there_Å": "O 2.03, O 2.08, O 2.25, O 2.31, Hf 2.57, Hf 2.68", "guest_moves_Å": 1.3, "film's_largest_move_Å": 0.7}, {"top_eV": 1.59, "neighbours_at_the_top_Å": "O 2.00, O 2.08, O 2.24, Hf 2.56, Hf 2.64, O 2.65", "next_site_eV": 0.74, "neighbours_there_Å": "O 1.93, O 2.07, O 2.12, Hf 2.62, Hf 2.67", "guest_moves_Å": 1.5, "film's_largest_move_Å": 0.4}, {"top_eV": 1.6, "neighbours_at_the_top_Å": "O 2.01, O 2.13, O 2.31, Hf 2.54, Hf 2.61", "next_site_eV": 0.27, "neighbours_there_Å": "O 2.03, O 2.03, O 2.14", "guest_moves_Å": 2.7, "film's_largest_move_Å": 0.5, "lesser_sites_passed": 1}, {"top_eV": 1.42, "neighbours_at_the_top_Å": "O 1.97, O 1.98, O 2.63, Hf 2.87", "next_site_eV": 1.0, "neighbours_there_Å": "O 1.96, O 2.00, O 2.23, O 2.37, Hf 2.57, O 2.61", "guest_moves_Å": 2.3, "film's_largest_move_Å": 0.5, "lesser_sites_passed": 1}], "film's_bonds_changed_at_the_end": {"made": {"Hf–O": 1}}, "lasting_change_in_the_film_eV": 0.0}}, "cell 2": {"search": "9 paths that a learned potential proposed, 498 pulls and 16 bands met 262 sites and 55 converged saddles, in 18,421 force calls, of which the last 499 gained little or nothing.", "r²SCAN": {"lowest_site": {"film's_bonds_changed": {"broken": {"Hf–O": 15}, "made": {"Hf–O": 21}}, "neighbours_Å": "O 2.06, O 2.13, O 2.33, Hf 2.77", "guest's_Bader_charge_e": 0.02, "cell's_moment_μB": 1.0, "guest's_Hirshfeld_moment_μB": 0.69, "highest_filled_level": {"over_the_film's_valence_edge_eV": 1.63, "share_on_the_guest": 0.51}, "lowest_empty_level": {"over_the_film's_valence_edge_eV": 3.3, "share_on_the_guest": 0.58}, "film's_strain_energy_eV": 0.26, "atoms_within_3.6_Å_of_the_guest_xyz": "O 0.32 -2.04 0.05; O -0.25 2.12 0.01; O 0.36 0.70 -2.19; O 0.89 0.11 2.55; Hf -2.70 -0.25 -0.58; Hf 0.31 -1.74 2.22; Hf 1.93 2.09 -0.68; O -2.56 0.65 1.28; O 2.94 0.09 -0.48; O -1.91 -1.57 -2.11; O 0.58 -1.80 -2.84; O -2.35 0.96 -2.28; Hf 2.22 -0.39 -2.61; Hf -1.94 2.56 1.30; O 2.34 2.06 1.53; O 2.34 -1.99 1.64; Hf -1.14 2.68 -2.00"}, "highest_top": {"distance_from_the_lowest_site_Å": 2.7, "film's_bonds_changed_since_then": {"broken": {"Hf–O": 9}, "made": {"Hf–O": 9}}, "neighbours_Å": "O 1.96, O 2.17, O 2.37, O 2.42, Hf 2.44", "guest's_Bader_charge_e": 0.09, "cell's_moment_μB": 1.0, "guest's_Hirshfeld_moment_μB": 0.77, "highest_filled_level": {"over_the_film's_valence_edge_eV": 1.49, "share_on_the_guest": 0.57}, "lowest_empty_level": {"over_the_film's_valence_edge_eV": 3.22, "share_on_the_guest": 0.65}, "film's_strain_energy_eV": 2.4, "atoms_within_3.6_Å_of_the_guest_xyz": "O 1.82 0.35 -0.65; O -1.65 0.92 1.08; O -1.04 -1.83 1.08; O -0.90 0.67 -2.15; Hf 0.15 -0.76 2.31; O 0.43 2.69 0.19; Hf -2.47 0.97 -0.82; Hf 2.44 -1.64 -0.15; Hf 1.30 0.35 -2.77; O 1.97 -1.43 1.91; O 0.54 1.31 2.81; O -3.04 -1.02 -0.84; Hf -0.63 -3.44 0.01; Hf 2.53 2.42 -0.67"}, "hops": [{"top_eV": 1.68, "top_is": "the highest point of a pull or a band, as no saddle converged", "neighbours_at_the_top_Å": "O 2.08, O 2.19, O 2.49, O 2.54, Hf 2.58, Hf 2.71", "next_site_eV": 1.17, "neighbours_there_Å": "O 2.02, O 2.04, O 2.38, O 2.63, Hf 2.66", "guest_moves_Å": 1.2, "film's_largest_move_Å": 0.9, "lesser_sites_passed": 1}, {"top_eV": 1.79, "neighbours_at_the_top_Å": "O 2.00, O 2.04, O 2.26, Hf 2.63", "next_site_eV": 0.42, "neighbours_there_Å": "O 2.04, O 2.15, O 2.34, O 2.52, Hf 2.68", "guest_moves_Å": 1.2, "film's_largest_move_Å": 0.9, "lesser_sites_passed": 2}, {"neighbours_at_the_top_Å": "O 1.96, O 2.17, O 2.37, O 2.42, Hf 2.44", "next_site_eV": 2.63, "neighbours_there_Å": "O 2.01, O 2.06, O 2.17, Hf 2.46, O 2.56, O 2.58, Hf 2.60", "guest_moves_Å": 3.3, "film's_largest_move_Å": 1.2, "lesser_sites_passed": 3}, {"top_eV": 3.19, "neighbours_at_the_top_Å": "O 1.98, O 2.09, O 2.12, Hf 2.57, Hf 2.63", "next_site_eV": 1.93, "neighbours_there_Å": "O 2.05, O 2.11, O 2.13, Hf 2.49", "guest_moves_Å": 2.0, "film's_largest_move_Å": 1.1, "lesser_sites_passed": 3}, {"top_eV": 2.53, "neighbours_at_the_top_Å": "O 2.02, O 2.27, O 2.47, Hf 2.53, O 2.54, O 2.60, Hf 2.82, Hf 3.31", "next_site_eV": 1.27, "neighbours_there_Å": "O 2.02, O 2.03, O 2.39, Hf 2.67", "guest_moves_Å": 1.3, "film's_largest_move_Å": 1.4, "lesser_sites_passed": 1}, {"top_eV": 3.05, "neighbours_at_the_top_Å": "O 2.05, O 2.24, O 2.31, O 2.56, Hf 2.57, Hf 2.59, Hf 2.73", "next_site_eV": 0.81, "neighbours_there_Å": "O 2.06, O 2.07, O 2.38, O 2.62, Hf 2.72", "guest_moves_Å": 4.7, "film's_largest_move_Å": 0.7, "lesser_sites_passed": 3}], "film's_bonds_changed_at_the_end": {"broken": {"Hf–O": 8}, "made": {"Hf–O": 8}}, "lasting_change_in_the_film_eV": 0.14}}, "cell 3": {"search": "6 paths that a learned potential proposed, 237 pulls and 16 bands met 110 sites and 30 converged saddles, in 8,656 force calls, of which the last 4,827 gained little or nothing.", "r²SCAN": {"lowest_site": {"film's_bonds_changed": "none", "neighbours_Å": "O 2.08, O 2.16, O 2.34, Hf 2.65", "guest's_Bader_charge_e": 0.06, "cell's_moment_μB": 1.0, "guest's_Hirshfeld_moment_μB": 0.79, "highest_filled_level": {"over_the_film's_valence_edge_eV": 1.79, "share_on_the_guest": 0.7}, "lowest_empty_level": {"over_the_film's_valence_edge_eV": 3.6, "share_on_the_guest": 0.67}, "film's_strain_energy_eV": 1.04, "atoms_within_3.6_Å_of_the_guest_xyz": "O 1.11 0.71 -1.61; O -1.00 -0.80 1.74; O -1.80 -0.66 -1.34; Hf -2.02 1.41 -0.98; O 1.42 -2.06 1.23; Hf -2.48 -1.54 0.50; Hf 1.42 2.53 -0.88; Hf -0.59 -2.04 -2.25; O -1.24 -2.94 -0.37; O -3.20 0.45 0.37; O -0.57 2.89 -1.39; O -0.76 1.55 2.92; O 1.11 3.09 1.12; O 3.09 1.82 0.19"}, "highest_top": {"distance_from_the_lowest_site_Å": 2.4, "film's_bonds_changed_since_then": "none", "neighbours_Å": "O 1.99, O 2.02, O 2.38, O 2.47, Hf 2.53, Hf 2.62", "guest's_Bader_charge_e": 0.07, "cell's_moment_μB": 1.0, "guest's_Hirshfeld_moment_μB": 0.66, "highest_filled_level": {"over_the_film's_valence_edge_eV": 1.88, "share_on_the_guest": 0.49}, "lowest_empty_level": {"over_the_film's_valence_edge_eV": 3.02, "share_on_the_guest": 0.54}, "film's_strain_energy_eV": 2.05, "atoms_within_3.6_Å_of_the_guest_xyz": "O 1.74 0.44 0.87; O -1.66 0.95 -0.65; O 1.43 -1.77 -0.70; O -1.88 -1.12 1.15; Hf -0.52 -2.47 0.18; Hf -1.86 1.06 1.52; Hf 2.47 0.14 -1.09; O -0.24 2.46 1.17; O 1.07 1.74 -2.00; Hf -0.37 2.83 -1.11; O -1.76 -2.09 -1.48; Hf 1.84 2.30 1.54; Hf -2.62 -0.29 -2.06"}, "hops": [{"top_eV": 2.96, "neighbours_at_the_top_Å": "O 1.99, O 2.02, O 2.38, O 2.47, Hf 2.53, Hf 2.62", "next_site_eV": 1.0, "neighbours_there_Å": "O 1.99, O 2.08, O 2.45, Hf 2.62, Hf 2.66", "guest_moves_Å": 5.2, "film's_largest_move_Å": 0.6, "lesser_sites_passed": 3}, {"top_eV": 1.77, "neighbours_at_the_top_Å": "O 2.03, O 2.25, O 2.33, Hf 2.55", "next_site_eV": 0.26, "neighbours_there_Å": "O 1.99, O 2.10, O 2.27", "guest_moves_Å": 2.4, "film's_largest_move_Å": 0.5, "lesser_sites_passed": 2}, {"top_eV": 2.89, "neighbours_at_the_top_Å": "O 2.04, O 2.07, Hf 2.52, O 2.66, Hf 2.69", "next_site_eV": 1.48, "neighbours_there_Å": "O 2.02, O 2.05, O 2.49, Hf 2.67", "guest_moves_Å": 3.6, "film's_largest_move_Å": 1.1, "lesser_sites_passed": 2}, {"top_eV": 1.93, "neighbours_at_the_top_Å": "O 2.13, O 2.16, O 2.30, O 2.35, Hf 2.66, Hf 2.77", "next_site_eV": 1.44, "neighbours_there_Å": "O 2.06, O 2.12, O 2.30, Hf 2.69, Hf 3.22", "guest_moves_Å": 1.1, "film's_largest_move_Å": 0.6, "lesser_sites_passed": 1}, {"top_eV": 2.29, "neighbours_at_the_top_Å": "O 2.01, O 2.10, O 2.56, Hf 2.63, Hf 2.67", "next_site_eV": 1.17, "neighbours_there_Å": "O 1.96, O 1.97, Hf 2.56, Hf 2.87", "guest_moves_Å": 2.0, "film's_largest_move_Å": 0.4, "lesser_sites_passed": 1}, {"top_eV": 1.76, "neighbours_at_the_top_Å": "O 2.00, O 2.05, O 2.44, O 2.50, Hf 2.61, O 2.67, Hf 2.84", "next_site_eV": 1.06, "neighbours_there_Å": "O 2.07, O 2.07, O 2.45, O 2.52, Hf 2.66, Hf 2.75, Hf 3.01", "guest_moves_Å": 1.5, "film's_largest_move_Å": 1.7, "lesser_sites_passed": 1}], "film's_bonds_changed_at_the_end": {"broken": {"Hf–O": 2}, "made": {"Hf–O": 1}}, "lasting_change_in_the_film_eV": 0.2}}, "cell 4": {"search": "7 paths that a learned potential proposed, 528 pulls and 22 bands met 257 sites and 58 converged saddles, in 19,181 force calls, of which the last 488 gained little or nothing.", "r²SCAN": {"lowest_site": {"film's_bonds_changed": {"broken": {"Hf–O": 9}, "made": {"Hf–O": 9}}, "neighbours_Å": "O 2.04, O 2.05, O 2.42, Hf 2.73", "guest's_Bader_charge_e": 0.06, "cell's_moment_μB": 1.0, "guest's_Hirshfeld_moment_μB": 0.79, "highest_filled_level": {"over_the_film's_valence_edge_eV": 1.85, "share_on_the_guest": 0.67}, "lowest_empty_level": {"over_the_film's_valence_edge_eV": 3.31, "share_on_the_guest": 0.66}, "film's_strain_energy_eV": 1.34, "atoms_within_3.6_Å_of_the_guest_xyz": "O 1.00 1.24 1.26; O -0.65 -1.20 -1.53; O -2.42 -0.15 0.01; Hf 1.71 0.63 -2.03; Hf -0.01 2.75 0.38; O 1.04 2.42 -1.30; O -1.28 -0.84 2.67; Hf -2.16 -1.91 1.07; O -0.30 -2.84 1.17; O 2.01 -1.58 -2.01; O -1.80 2.43 1.25; O 1.98 -0.59 2.75; Hf 0.46 -1.94 2.85; Hf -2.96 1.82 -0.44; O -1.42 3.07 -1.20; Hf -2.78 -1.19 -1.93"}, "highest_top": {"distance_from_the_lowest_site_Å": 9.9, "film's_bonds_changed_since_then": {"broken": {"Hf–O": 9}, "made": {"Hf–O": 8}}, "neighbours_Å": "O 1.99, O 2.04, O 2.48, Hf 2.67", "guest's_Bader_charge_e": -0.05, "cell's_moment_μB": 1.0, "guest's_Hirshfeld_moment_μB": 0.71, "highest_filled_level": {"over_the_film's_valence_edge_eV": 1.17, "share_on_the_guest": 0.59}, "lowest_empty_level": {"over_the_film's_valence_edge_eV": 2.51, "share_on_the_guest": 0.58}, "film's_strain_energy_eV": 1.69, "atoms_within_3.6_Å_of_the_guest_xyz": "O -0.41 0.70 -1.81; O -0.19 0.83 1.86; O 0.22 -2.31 0.88; Hf 1.23 2.23 0.81; Hf -0.63 -1.14 2.41; Hf -1.45 -1.17 -2.04; O 0.53 -1.59 -2.36; Hf 1.52 0.39 -2.46; O 2.42 1.60 -0.87; O -2.87 0.38 -1.33; Hf -1.64 2.37 -1.38; O -2.61 -1.15 1.47; O -0.58 3.25 0.19; O 3.15 -1.19 1.03"}, "hops": [{"top_eV": 1.77, "top_is": "the highest point of a pull or a band, as no saddle converged", "neighbours_at_the_top_Å": "O 2.12, O 2.12, O 2.14, Hf 2.66", "next_site_eV": 0.16, "neighbours_there_Å": "O 1.93, O 2.00, Hf 2.65", "guest_moves_Å": 2.0, "film's_largest_move_Å": 1.1, "lesser_sites_passed": 1}, {"top_eV": 1.62, "neighbours_at_the_top_Å": "O 1.99, O 2.10, O 2.22, Hf 2.48, Hf 2.63", "next_site_eV": 0.25, "neighbours_there_Å": "O 1.92, O 2.05, O 2.28, Hf 2.56", "guest_moves_Å": 2.0, "film's_largest_move_Å": 0.5}, {"top_eV": 1.67, "neighbours_at_the_top_Å": "O 1.90, O 2.00, O 2.58, Hf 3.01", "next_site_eV": 0.46, "neighbours_there_Å": "O 2.00, O 2.05, O 2.17, Hf 2.71, Hf 2.72", "guest_moves_Å": 2.1, "film's_largest_move_Å": 1.6, "lesser_sites_passed": 5}, {"top_eV": 2.49, "neighbours_at_the_top_Å": "O 2.06, O 2.17, O 2.29, Hf 2.57, O 2.63, Hf 2.77", "next_site_eV": 1.17, "neighbours_there_Å": "O 1.93, O 2.03, O 2.42, Hf 2.71", "guest_moves_Å": 4.1, "film's_largest_move_Å": 1.5, "lesser_sites_passed": 3}, {"top_eV": 2.44, "neighbours_at_the_top_Å": "O 2.00, O 2.14, Hf 2.56, Hf 2.57, O 2.63, O 2.64, Hf 3.14", "next_site_eV": 1.09, "neighbours_there_Å": "O 2.09, O 2.11, O 2.33, O 2.49, Hf 2.68, Hf 2.80", "guest_moves_Å": 2.1, "film's_largest_move_Å": 1.4, "lesser_sites_passed": 3}, {"top_eV": 2.5, "neighbours_at_the_top_Å": "O 1.99, O 2.04, O 2.48, Hf 2.67", "next_site_eV": 2.01, "neighbours_there_Å": "O 1.96, O 1.99, O 2.41, Hf 2.70, Hf 2.84", "guest_moves_Å": 3.2, "film's_largest_move_Å": 0.5, "lesser_sites_passed": 2}], "film's_bonds_changed_at_the_end": {"broken": {"Hf–O": 8}, "made": {"Hf–O": 8}}, "lasting_change_in_the_film_eV": 0.17}}}, "doubts": ["Some of these results are doubtful; see the notes after them."], "notes_on_the_results": {"doubts": ["The search in cell 2 was still finding lower chains or sites near its end.", "The search in cell 4 was still finding lower chains or sites near its end."]}, "run_times": ["further relaxations at one charge, in r²SCAN at the searches' cutoff, in our DFT code, 4 runs (109 atoms): 119 to 141 s each on one H200.", "a stretch of the search for hops, in r²SCAN at the searches' cutoff, in our DFT code, 8 runs (109 atoms): 909 to 3,710 s each on one H200.", "searches for saddles and their ends with a learned potential, and not DFT, 8 runs (109 atoms): 462 to 785 s each on one shared H100.", "saddles from proposed paths, in r²SCAN at the searches' cutoff, in our DFT code, 4 runs (109 atoms): 111 to 406 s each on one H200.", "single points in r²SCAN, with the search for lower states, in our DFT code, 15 runs (108 to 109 atoms): 70 to 1,266 s each on 8 vCPUs (AMD EPYC, AMD EPYC 9755, Intel Xeon, Intel Xeon 6975P-C, Intel Xeon Platinum 8488C).", "single points in r²SCAN, then r²SCAN+rVV10, then PBEsol, with the search for lower states, in our DFT code, 12 runs (109 atoms): 182 to 567 s each on 8 vCPUs (AMD EPYC, AMD EPYC 9755, Intel Xeon).", "single points in HSE06, then DD-PBE0, with the search for lower states, in our DFT code, 4 runs (109 atoms): 30 to 31 s each on one H200.", "relaxations of the film with the guest taken out, in r²SCAN at the searches' cutoff, in our DFT code, 4 runs (108 atoms): 161 to 924 s each on 4 vCPUs (AMD EPYC, AMD EPYC 9755, Intel Xeon).", "bands that could complete a lower chain, in r²SCAN at the searches' cutoff, in our DFT code, 3 runs (109 atoms): 80 to 205 s each on one H100.", "single points in HSE06, then DD-PBE0, with the search for lower states, in our DFT code, 5 runs (109 atoms): 681 to 1,875 s each on 16 vCPUs (AMD EPYC, Intel Xeon).", "a stretch of the search for hops, in r²SCAN at the searches' cutoff, in our DFT code, 2 runs (109 atoms): 1,213 to 1,577 s each on one H100.", "single points in HSE06, then DD-PBE0, with the search for lower states, in our DFT code, 3 runs (109 atoms): 35 to 45 s each on one H100."]}